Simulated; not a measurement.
{"formula": "LaMg7Ni5", "space_group": "Imm2", "property": "orbital make-up of the electronic states", "method": {"name": "r²SCAN, with Löwdin's projections of the states", "program": "our DFT code", "known_error": "In our tests on 61 crystals, our DFT code and VASP agreed within 0.05 eV on a centre and 1 point on a share nine times in ten, but another choice of orbitals often changes a share by 10 to 60% of itself, and typically moves a centre by 0.1 eV, or by 0.3 for an early metal's d and 0.7 for a metal's p."}, "notes": ["Our DFT code projects the states on free atoms' orbitals, made orthogonal by Löwdin's method, and our own script averages over energy, so counts and shares are approximate.", "A shell's centre is the mean energy of the middle 80% of its filled states, over all its element's atoms, and its marks are the means around their 10% and 90% points. Its count includes its share of the bonds, so a formally empty shell has one too.", "Energies are from the Fermi level, and states are counted down to −12 eV, or −17 for La 5d. A shell may have gaps between its marks, so its centre is a mean and needn't be a level. Weight in a distant band can pull a mark far out, and the centre too.", "Densities of states are of both spins, and are converged to about 5%, except beside narrow peaks and in dips. Those at the Fermi level are averaged over about 0.1 eV, so beside a steep edge they take in its tail.", "The d shell of La is wide enough to take in part of the neighbours' states, so its weight in the filled states and at the Fermi level can be too high.", "The f shell of La is empty in the free atom, so its count is mixed in from other states, and its weight in the filled states and at the Fermi level depends much on the projection."], "caution": "Some of these results are doubtful; see the notes after them.", "values": {"filled_shells": {"La 5d": {"electrons_per_atom": 3.1, "centre_eV": -2.02, "lower_mark_eV": -4.2, "upper_mark_eV": -0.3}, "La 4f": {"electrons_per_atom": 0.2, "centre_eV": -1.49, "lower_mark_eV": -2.8, "upper_mark_eV": -0.3}, "Ni 3d": {"electrons_per_atom": 9.0, "centre_eV": -1.53, "lower_mark_eV": -2.5, "upper_mark_eV": -0.7}}, "states_at_the_fermi_level_per_eV_per_atom": 0.49, "mean_states_per_eV_per_atom_in_ranges_from_the_fermi_level": {"−1.5 to 0 eV": 1.39, "−0.3 to 0 eV": 0.59, "0 to 0.3 eV": 0.56, "0 to 1.5 eV": 0.48}, "shares_at_the_fermi_level_percent": {"Ni 3d": 39, "La 5d": 18, "La 4f": 1, "the rest": 42}, "states_at_the_fermi_level_per_eV_per_atom_of_its_element": {"La 5d": 1.12, "La 4f": 0.059, "Ni 3d": 0.5}}, "structure": {"cell": {"a": 5.281, "b": 9.087, "c": 9.173}, "sites": [["La", "2a", 0, 0, 0], ["Mg", "2a", 0, 0, 0.3171], ["Mg", "2a", 0, 0, 0.6376], ["Mg", "2b", 0, 0.5, 0.2233], ["Mg", "4d", 0, 0.2909, 0.4587], ["Mg", "4d", 0, 0.3424, 0.9335], ["Ni", "2b", 0, 0.5, 0.6796], ["Ni", "8e", 0.2448, 0.2404, 0.198]], "relaxed_in": "r²SCAN", "starting_structure": "a calculated one from the Alexandria database"}, "ground_state": {"method": "r²SCAN", "program": "our DFT code", "energy_above_hull_meV_per_atom": 81, "magnetic_order": "none"}, "notes_on_the_results": {"notes": ["Within 1.5 eV of the Fermi level the density of states, per eV and atom and averaged over about 0.1 eV, is highest (2.56) at −1.45 eV. It stays above half of that from −2.12 to −0.63 eV, which reaches beyond those 1.5 eV. Within 1.5 eV of the Fermi level it is lowest (0.33) at the upper end of that range.", "The rest of the states lies in shells that aren't named, such as most elements' outer s, or in no orbital, as between the atoms. At the Fermi level it is so large that the named shells are a poor description. Most metals' empty p shells aren't projected on, so their neighbours' counts and shares take in part of that weight."]}, "run_times": {"this_property": ["Our DFT code, r²SCAN single point with density of states (13 atoms, 8×8×8 k-mesh, 14×14×14 k-mesh for the density of states): 4.2 min on 16 vCPUs (Intel Xeon)."]}}